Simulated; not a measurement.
{"formula": "CeAuCd", "space_group": "P-62m", "property": "plasma frequency and Fermi velocity", "method": {"name": "r²SCAN", "program": "The DFT code and BoltzTraP2 26.3.1", "known_error": "In our tests on 28 metals, its plasma frequencies missed the measured ones by 13% in the median and were mostly too high, most of all in the magnets Fe and FeSn, at 1.7 and 2.6 times the measured."}, "notes": ["BoltzTraP2 interpolated the bands from 228 irreducible k-points. The sums over the Fermi surface are at 300 K, without spin–orbit coupling. The plasma frequency is Drude's, unscreened. All electrons are taken to have one mean free path λ, which isn't calculated. Correlations that make electrons heavier are left out.", "These are the figures of the magnetic order that is given, and can change much with that order.", "Where Ce's 4f states lie at the Fermi level, their correlation can make the real velocity and plasma frequency far lower.", "The remaining notes are on the crystal's structure and ground state.", "r²SCAN leaves the 4f electron of trivalent Ce at the Fermi level, which can make an insulator a metal. A partly filled 4f shell has several states in r²SCAN, and a calculation can end in one that is up to 0.1 eV per atom above the lowest.", "r²SCAN can give a metal moments that are too large, or that the real one lacks, and can choose the wrong order."], "caution": "The crystal's structure or ground state is in some doubt; see the notes after the results.", "structure": {"cell": {"a": 7.917, "c": 4.074}, "sites": [["Ce", "3f", 0.4085, 0, 0], ["Au", "1a", 0, 0, 0], ["Au", "2d", "1/3", "2/3", 0.5], ["Cd", "3g", 0.7467, 0, 0.5]], "relaxed_in": "r²SCAN", "starting_structure": "a measured one from the Crystallography Open Database"}, "values": {"plasma_frequency_eV": 3.41, "rms_fermi_velocity_1e5_m_per_s": 3.66, "resistivity_times_mean_free_path_1e-16_ohm_m2": 16.9, "lowest_plasma_frequency_eV": 3.09, "highest_plasma_frequency_eV": 3.99, "resistivity_times_mean_free_path_along_best_axis_1e-16_ohm_m2": 11.8, "resistivity_times_mean_free_path_along_worst_axis_1e-16_ohm_m2": 21.5, "spin_polarisation_of_current_percent": -12}, "ground_state": {"method": "r²SCAN", "program": "dft", "energy_above_hull_meV_per_atom": 0, "magnetic_order": "ferromagnetic", "kind_of_order_is_decided_in_this_method": false}, "notes_on_the_results": {"notes": ["The plasma frequency is 3.09 eV in the ab plane and 3.99 along c, with a root mean square of 3.41.", "The resistivity times λ is 21.5 × 10⁻¹⁶ Ω m² in the ab plane and 11.8 along c, with a harmonic mean of 16.9.", "The mean plasma frequency is 2.26 eV for the majority spin and 2.56 eV for the minority spin, which add in squares. In these sums the two spins have 0.46 and 0.36 states per eV and atom, with root-mean-square velocities of 3.23 and 4.16 × 10⁵ m/s. With one relaxation time, the current's spin polarisation is 12%, in favour of the minority spin.", "The remaining notes are on the crystal's structure and ground state.", "One compound that might be among its lowest competing phases, Ce₆Au₁₁Cd₇ (from our own calculations, space group Cm, with 24 atoms in its primitive cell), went uncalculated, so the energy above the hull may be too low.", "Learned potentials relaxed some other structures of this formula and put them higher, and DFT didn't calculate them, so one may still be lower.", "The magnetic order is undecided, since the lowest states are too close to rank with confidence.", "Spin–orbit coupling takes the ground state's density of states at the Fermi level from 0.85 to 1.56 per eV per atom. So large a change may come from a sharp peak, and is then unreliable."]}, "run_times": {"this_property": ["r²SCAN single point with band energies, 5 runs (9 atoms, 576 k-points, spin-polarised): from 2.4 min (bands at 49 k-points) to 3.8 min (bands at 108 k-points) on 16 vCPUs (AMD EPYC), summing to 16 min.", "BoltzTraP2, band interpolation and Boltzmann transport, 3 runs (9 atoms, 15 bands): from 5 s (49 irreducible k-points) to 6 s (228 irreducible k-points) on 4 vCPUs (AMD EPYC), summing to 17 s.", "Together these used 4.2 vCPU-hours."]}}